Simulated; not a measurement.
{"material": "amorphous Sc₀.₆Ga₀.₄O₁.₅ on 4H-SiC", "family": "amorphous insulators on GaN and silicon carbide", "design": {"channel": "4H-SiC", "host": "Sc", "guest": "Ga", "share": 0.4, "nitrogen": 0}, "what": "one cell of amorphous Sc₀.₆Ga₀.₄O₁.₅", "formula": "Ga18Sc28O69", "method": "Quenched from the melt with the learned potential PET-MAD, which also gave the vibrations, and relaxed with its cell in r²SCAN (our DFT code). The gap with vibrations is from one snapshot, so its difference from the gap at rest is noisy. A gap is at Γ. It passes over one filled level for every 20 anions, and up to as many empty ones that are spread over fewer than ten atoms. The optical permittivity is from r²SCAN in VASP.", "check_against_measurements": {"summary": "Barriers for holes were compared with 18 photoemission values from three groups, mostly of simple oxides on GaN. A change of insulator within one group's values was 0.63 eV off, against 1.03 eV for predicting no change, but among the metal oxides alone it was hardly better than predicting no change. Barriers for electrons failed the same check (1.6 eV off, no better than no change), and oxynitrides, the interface's own dipole and the other properties are unchecked.", "properties": {"barrier for holes": {"bar": "missed, with an error in a change of 0.63 eV, where 0.5 was allowed and predicting no change gives 1.03", "least_change_taken_as_resolved": "0.65 eV"}}, "failed": {"barrier for electrons": "an error in a change of 1.63 eV, against a bar of 0.50 and 1.60 for predicting no change"}}, "known_limit": "Against 12 measured cases on GaN and SiC, ten of this method's conduction edges were within about 0.8 eV, as often high as low. MgO's was about 3 eV too low, and that of an oxide of Al and Ti 1.5 eV too high. So a change in the barrier for electrons between insulators was no better than predicting none.", "caveats": ["By our own rule, a cell is partly crystallised if its cations' strongest Bragg peak is over half a perfect crystal's. Glassy ones have 0.15 to 0.4 of it, and some lie between.", "The hybrid's gaps of these glasses can miss those of real films by about 2 eV either way. Silica's is 9.9 eV against a measured 8.9 (Afanas'ev and Stesmans, 2000), and MgO's barriers on GaN are 2.3 eV for holes and 0.1 for electrons, against a measured 1.2 and 2.8 (Supardan and colleagues, 2019)."], "quench_ps": 14.4, "partly_crystallised": false, "density_g_cm3": 3.893, "optical_permittivity_zz": 3.629, "gap_ev": {"r2scan": 3.793, "hse06": 4.874, "dielectric_dependent_pbe0": 5.861, "dielectric_dependent_pbe0_with_vibrations": 5.53}, "cations": {"Ga": {"anions_around": 4.111, "median_bond_angstrom": 1.855}, "Sc": {"anions_around": 5.893, "median_bond_angstrom": 2.11}}, "largest_force_left_ev_angstrom": 0.048, "structure_from_learned_potential": {"lattice_angstrom": [[11.582, 0.0, 0.0], [0.0, 11.582, 0.0], [0.0, 0.0, 11.582]], "sites_fractional": [["Ga", 0.2093, 0.7659, 0.3365], ["O", 0.7924, 0.0575, 0.2198], ["O", 0.4226, 0.4798, 0.7565], ["O", 0.7365, 0.6032, 0.6078], ["O", 0.9083, 0.2138, 0.0554], ["O", 0.8892, 0.9766, 0.9084], ["Ga", 0.4906, 0.1484, 0.5647], ["Ga", 0.3844, 0.746, 0.5307], ["O", 0.5315, 0.6974, 0.5785], ["Sc", 0.2473, 0.0858, 0.9101], ["O", 0.3445, 0.1671, 0.4916], ["O", 0.7978, 0.6385, 0.1692], ["Sc", 0.8979, 0.591, 0.5315], ["Sc", 0.2496, 0.2004, 0.6508], ["Sc", 0.096, 0.8985, 0.1348], ["O", 0.8357, 0.3133, 0.8579], ["O", 0.1557, 0.4989, 0.7801], ["Sc", 0.1347, 0.4673, 0.1897], ["O", 0.3428, 0.6913, 0.3874], ["O", 0.6669, 0.8587, 0.2972], ["Sc", 0.9726, 0.6714, 0.221], ["Ga", 0.3524, 0.345, 0.1329], ["O", 0.7024, 0.3481, 0.6689], ["O", 0.9271, 0.9988, 0.4454], ["Ga", 0.303, 0.2923, 0.402], ["Sc", 0.6482, 0.719, 0.7227], ["O", 0.6497, 0.5998, 0.3405], ["O", 0.4089, 0.0244, 0.9311], ["O", 0.1805, 0.9191, 0.969], ["O", 0.9273, 0.5108, 0.6966], ["O", 0.2849, 0.6269, 0.5916], ["O", 0.6495, 0.0039, 0.9297], ["O", 0.3863, 0.7934, 0.0027], ["O", 0.8358, 0.4498, 0.4356], ["Sc", 0.0917, 0.1807, 0.1142], ["Sc", 0.1951, 0.9387, 0.61], ["O", 0.3153, 0.403, 0.5211], ["O", 0.317, 0.5021, 0.1383], ["O", 0.4397, 0.2832, 0.0201], ["Ga", 0.0614, 0.4393, 0.6641], ["Ga", 0.9257, 0.0693, 0.3059], ["O", 0.7798, 0.8473, 0.7223], ["Sc", 0.9207, 0.145, 0.8975], ["O", 0.2807, 0.2606, 0.8402], ["O", 0.5476, 0.0466, 0.666], ["O", 0.1504, 0.6083, 0.3064], ["Sc", 0.7796, 0.4796, 0.7649], ["Ga", 0.9433, 0.8219, 0.7185], ["O", 0.065, 0.4145, 0.9738], ["O", 0.9041, 0.6828, 0.3821], ["Ga", 0.2614, 0.8083, 0.8962], ["Sc", 0.9668, 0.1, 0.5852], ["Sc", 0.4333, 0.9406, 0.7294], ["Sc", 0.5682, 0.8392, 0.9789], ["O", 0.8731, 0.5464, 0.9346], ["Ga", 0.6629, 0.718, 0.2323], ["O", 0.1013, 0.618, 0.0903], ["O", 0.9667, 0.7361, 0.5914], ["Sc", 0.7318, 0.32, 0.4977], ["Sc", 0.7829, 0.2333, 0.1844], ["Ga", 0.7497, 0.9739, 0.8129], ["O", 0.0445, 0.0419, 0.2057], ["Sc", 0.2842, 0.6607, 0.0921], ["O", 0.5655, 0.4419, 0.5081], ["O", 0.0574, 0.8159, 0.2843], ["O", 0.9569, 0.8082, 0.0979], ["O", 0.603, 0.1567, 0.181], ["O", 0.2844, 0.8024, 0.7454], ["O", 0.0227, 0.9521, 0.6762], ["O", 0.8957, 0.2464, 0.5158], ["O", 0.258, 0.8218, 0.1871], ["O", 0.4408, 0.266, 0.6716], ["O", 0.988, 0.7491, 0.8537], ["O", 0.9636, 0.467, 0.2369], ["O", 0.1695, 0.3675, 0.3542], ["O", 0.2783, 0.0499, 0.7334], ["Sc", 0.9842, 0.8291, 0.4447], ["O", 0.1589, 0.8383, 0.4748], ["Sc", 0.3517, 0.9433, 0.0935], ["Sc", 0.0553, 0.5903, 0.9188], ["Sc", 0.7216, 0.6183, 0.0025], ["O", 0.1972, 0.3087, 0.137], ["O", 0.5255, 0.9592, 0.1169], ["Sc", 0.2237, 0.5404, 0.4508], ["Sc", 0.2962, 0.6035, 0.756], ["O", 0.1343, 0.1072, 0.5598], ["O", 0.4118, 0.302, 0.2814], ["O", 0.758, 0.4002, 0.1118], ["O", 0.5915, 0.2309, 0.8701], ["O", 0.2445, 0.0826, 0.0936], ["O", 0.9377, 0.23, 0.2831], ["O", 0.8111, 0.1101, 0.7432], ["O", 0.0887, 0.1724, 0.9265], ["Ga", 0.6177, 0.5915, 0.4949], ["Ga", 0.8928, 0.8261, 0.9601], ["O", 0.5857, 0.6966, 0.0926], ["O", 0.6615, 0.5851, 0.8365], ["Sc", 0.4441, 0.3246, 0.8455], ["O", 0.6978, 0.3289, 0.3137], ["Ga", 0.5596, 0.2486, 0.3079], ["O", 0.062, 0.4884, 0.5141], ["Ga", 0.1379, 0.3274, 0.8636], ["Ga", 0.4492, 0.416, 0.609], ["Sc", 0.8907, 0.3899, 0.0057], ["Ga", 0.6497, 0.9899, 0.2173], ["O", 0.3709, 0.8983, 0.5693], ["O", 0.0906, 0.2888, 0.709], ["O", 0.7412, 0.7813, 0.9524], ["O", 0.5945, 0.1942, 0.4546], ["Ga", 0.7149, 0.2341, 0.7747], ["Sc", 0.7799, 0.4896, 0.2688], ["O", 0.5363, 0.82, 0.8061], ["Sc", 0.5404, 0.1211, 0.0013], ["Sc", 0.9857, 0.3556, 0.3974], ["O", 0.2333, 0.6509, 0.9207]]}, "structure_after_r2scan": {"lattice_angstrom": [[11.439, 0.082, -0.058], [0.082, 11.559, -0.002], [-0.058, -0.002, 11.672]], "sites_fractional": [["Ga", 0.2088, 0.7648, 0.3351], ["O", 0.7979, 0.0535, 0.2182], ["O", 0.4228, 0.4795, 0.7563], ["O", 0.7353, 0.604, 0.6068], ["O", 0.9097, 0.2126, 0.0559], ["O", 0.8875, 0.9767, 0.906], ["Ga", 0.4965, 0.1461, 0.5675], ["Ga", 0.3796, 0.7468, 0.533], ["O", 0.527, 0.6951, 0.5823], ["Sc", 0.2486, 0.0861, 0.9069], ["O", 0.3486, 0.166, 0.4932], ["O", 0.7932, 0.6377, 0.1701], ["Sc", 0.8967, 0.5924, 0.532], ["Sc", 0.2506, 0.2013, 0.6491], ["Sc", 0.0905, 0.8926, 0.1328], ["O", 0.8364, 0.3145, 0.8599], ["O", 0.1575, 0.4982, 0.7812], ["Sc", 0.137, 0.4691, 0.1925], ["O", 0.3435, 0.6901, 0.3905], ["O", 0.6617, 0.859, 0.296], ["Sc", 0.9685, 0.6703, 0.2206], ["Ga", 0.3542, 0.3428, 0.1339], ["O", 0.7028, 0.3505, 0.6695], ["O", 0.9298, 0.0005, 0.4435], ["Ga", 0.3059, 0.2924, 0.4043], ["Sc", 0.6476, 0.7172, 0.7235], ["O", 0.6459, 0.6012, 0.3412], ["O", 0.4108, 0.0194, 0.927], ["O", 0.1781, 0.9218, 0.9728], ["O", 0.9283, 0.5139, 0.6975], ["O", 0.2796, 0.6287, 0.5934], ["O", 0.6484, 0.0026, 0.9258], ["O", 0.3833, 0.7948, 0.0008], ["O", 0.8356, 0.452, 0.434], ["Sc", 0.0968, 0.1794, 0.1115], ["Sc", 0.1944, 0.9402, 0.6086], ["O", 0.3168, 0.4017, 0.5242], ["O", 0.3202, 0.5013, 0.1375], ["O", 0.4408, 0.2827, 0.0199], ["Ga", 0.0632, 0.4407, 0.6641], ["Ga", 0.9329, 0.0687, 0.3042], ["O", 0.7784, 0.8478, 0.7223], ["Sc", 0.9197, 0.1449, 0.8982], ["O", 0.2826, 0.259, 0.8384], ["O", 0.5536, 0.0429, 0.6692], ["O", 0.1492, 0.6078, 0.309], ["Sc", 0.7824, 0.4787, 0.7679], ["Ga", 0.9441, 0.8235, 0.7176], ["O", 0.0673, 0.4136, 0.973], ["O", 0.9028, 0.6827, 0.3819], ["Ga", 0.255, 0.8095, 0.896], ["Sc", 0.9654, 0.1014, 0.5843], ["Sc", 0.433, 0.9416, 0.732], ["Sc", 0.5658, 0.8402, 0.976], ["O", 0.873, 0.5465, 0.9379], ["Ga", 0.657, 0.7179, 0.2323], ["O", 0.1029, 0.6184, 0.0917], ["O", 0.966, 0.7385, 0.5905], ["Sc", 0.7324, 0.3237, 0.4981], ["Sc", 0.7845, 0.2315, 0.1849], ["Ga", 0.7457, 0.978, 0.8063], ["O", 0.0524, 0.041, 0.2042], ["Sc", 0.2873, 0.6608, 0.0902], ["O", 0.566, 0.4424, 0.5073], ["O", 0.054, 0.8153, 0.2826], ["O", 0.9499, 0.8054, 0.0954], ["O", 0.6044, 0.1552, 0.1837], ["O", 0.2785, 0.8055, 0.7464], ["O", 0.0223, 0.9539, 0.6761], ["O", 0.8983, 0.2502, 0.5153], ["O", 0.258, 0.8196, 0.1873], ["O", 0.4467, 0.2645, 0.6733], ["O", 0.988, 0.749, 0.8527], ["O", 0.9626, 0.468, 0.235], ["O", 0.171, 0.3691, 0.3563], ["O", 0.2781, 0.0507, 0.732], ["Sc", 0.982, 0.8283, 0.4434], ["O", 0.1591, 0.8378, 0.4729], ["Sc", 0.35, 0.9433, 0.0937], ["Sc", 0.0554, 0.5892, 0.9207], ["Sc", 0.7172, 0.6156, 0.0034], ["O", 0.1976, 0.3094, 0.1413], ["O", 0.527, 0.9608, 0.1134], ["Sc", 0.2233, 0.5405, 0.4534], ["Sc", 0.2957, 0.6057, 0.7562], ["O", 0.1345, 0.1087, 0.5584], ["O", 0.4126, 0.2995, 0.283], ["O", 0.7567, 0.3997, 0.1124], ["O", 0.5942, 0.231, 0.8723], ["O", 0.2532, 0.0894, 0.0876], ["O", 0.9392, 0.2297, 0.2838], ["O", 0.8119, 0.1126, 0.7407], ["O", 0.089, 0.1736, 0.9245], ["Ga", 0.6145, 0.5931, 0.4944], ["Ga", 0.8885, 0.8257, 0.9563], ["O", 0.5804, 0.6963, 0.0921], ["O", 0.6606, 0.5832, 0.8364], ["Sc", 0.4453, 0.325, 0.846], ["O", 0.6994, 0.3276, 0.3145], ["Ga", 0.5622, 0.2457, 0.3114], ["O", 0.0617, 0.4889, 0.5153], ["Ga", 0.138, 0.3278, 0.8612], ["Ga", 0.4533, 0.4147, 0.6113], ["Sc", 0.8922, 0.3897, 0.0096], ["Ga", 0.6518, 0.9904, 0.2161], ["O", 0.3708, 0.8993, 0.5716], ["O", 0.0909, 0.2894, 0.7079], ["O", 0.7374, 0.7775, 0.9507], ["O", 0.5993, 0.1934, 0.4579], ["Ga", 0.7144, 0.2367, 0.7741], ["Sc", 0.777, 0.4891, 0.2688], ["O", 0.5329, 0.8165, 0.8059], ["Sc", 0.5392, 0.1194, 0.001], ["Sc", 0.9868, 0.3566, 0.3972], ["O", 0.2324, 0.6513, 0.9204]]}, "run_times": ["r²SCAN and HSE06 on the channel's crystal in our DFT code (8 atoms): 8 s on 16 vCPUs (Intel Xeon).", "melt, quench and vibrations of the glass with PET-MAD, 6 runs (115 atoms): 1,354 to 2,599 s each on 4 vCPUs (AMD EPYC, Intel Xeon).", "r²SCAN relaxation of the glass in our DFT code, 6 runs (115 atoms): 100 to 635 s each on 16 vCPUs (AMD EPYC, Intel Xeon).", "levels of the glass in our DFT code, once with HSE06 and twice with dielectric-dependent PBE0, 6 runs (115 atoms): 388 to 642 s each on 16 vCPUs (AMD EPYC).", "melt and quench of the insulator on the channel with PET-MAD, 10 runs (285 atoms): 927 to 1,971 s each on 16 vCPUs (AMD EPYC, Intel Xeon).", "r²SCAN relaxation of the stack in our DFT code, 10 runs (381 atoms): 204 to 330 s each on 16 vCPUs (AMD EPYC, Intel Xeon)."]}